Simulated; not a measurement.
{"formula": "CaMg3Sn2", "space_group": "C2/m", "property": "orbital make-up of the electronic states", "method": {"name": "r²SCAN, with Löwdin's projections of the states", "program": "our DFT code", "known_error": "In our tests on 61 crystals, our DFT code and VASP agreed within 0.05 eV on a centre and 1 point on a share nine times in ten, but another choice of orbitals often changes a share by 10 to 60% of itself, and typically moves a centre by 0.1 eV, or by 0.3 for an early metal's d and 0.7 for a metal's p."}, "notes": ["Our DFT code projects the states on free atoms' orbitals, made orthogonal by Löwdin's method, and our own script averages over energy, so counts and shares are approximate.", "A shell's centre is the mean energy of the middle 80% of its filled states, over all its element's atoms, and its marks are the means around their 10% and 90% points. Its count includes its share of the bonds, so a formally empty shell has one too.", "Energies are from the Fermi level, and states are counted down to −17 eV. A shell may have gaps between its marks, so its centre is a mean and needn't be a level. Weight in a distant band can pull a mark far out, and the centre too.", "Densities of states are of both spins, and are converged to about 5%, except beside narrow peaks and in dips. Those at the Fermi level are averaged over about 0.1 eV, so beside a steep edge they take in its tail.", "The empty d shell of Ca is projected on for the shares, and not for the counts.", "The d shell of Ca is wide enough to take in part of the neighbours' states, so its weight at the Fermi level can be too high.", "These states are calculated without spin–orbit coupling, which would split Sn 5p."], "caution": "Some of these results are doubtful; see the notes after them.", "structure": {"cell": {"a": 18.003, "b": 4.577, "c": 8.73, "beta": 118.93}, "sites": [["Ca", "4i", 0.1378, 0, 0.2172], ["Mg", "4i", 0.0479, 0, 0.7023], ["Mg", "4i", 0.3149, 0, 0.088], ["Mg", "4i", 0.3987, 0, 0.4832], ["Sn", "4i", 0.2139, 0, 0.7065], ["Sn", "4i", 0.4895, 0, 0.153]], "relaxed_in": "r²SCAN", "starting_structure": "a calculated one from the Alexandria database"}, "values": {"filled_shells": {"Sn 5s": {"electrons_per_atom": 1.7, "centre_eV": -7.58, "lower_mark_eV": -9.0, "upper_mark_eV": -3.4}, "Sn 5p": {"electrons_per_atom": 4.2, "centre_eV": -2.41, "lower_mark_eV": -4.5, "upper_mark_eV": -0.8}}, "states_at_the_fermi_level_per_eV_per_atom": 0.34, "mean_states_per_eV_per_atom_in_ranges_from_the_fermi_level": {"−1.5 to 0 eV": 0.36, "−0.3 to 0 eV": 0.25, "0 to 0.3 eV": 0.23, "0 to 1.5 eV": 0.39}, "shares_at_the_fermi_level_percent": {"Sn 5p": 35, "Ca 3d": 12, "Sn 5s": 4, "the rest": 49}, "states_at_the_fermi_level_per_eV_per_atom_of_its_element": {"Ca 3d": 0.23, "Sn 5s": 0.04, "Sn 5p": 0.36}}, "ground_state": {"method": "r²SCAN", "program": "our DFT code", "energy_above_hull_meV_per_atom": 105, "magnetic_order": "none"}, "notes_on_the_results": {"notes": ["Within 1.5 eV of the Fermi level the density of states, per eV and atom and averaged over about 0.1 eV, is highest (0.61) at +1.30 eV. Within 1.5 eV of the Fermi level it is lowest (0.15) at +0.30 eV.", "The rest of the states lies in shells that aren't named, such as most elements' outer s, or in no orbital, as between the atoms. At the Fermi level it is so large that the named shells are a poor description. Most metals' empty p shells aren't projected on, so their neighbours' counts and shares take in part of that weight."]}, "run_times": {"this_property": ["Our DFT code, r²SCAN single point with density of states, 2 runs (12 atoms, 320 k-points, 2,025-point k-mesh for the density of states): 42 s to 2.4 min each on 16 vCPUs.", "Of these, the runs added for the analysis of the shells (methods run: r²SCAN) used 11 vCPU-minutes.", "Of these, the runs added for the analysis of the Fermi level (methods run: r²SCAN) used 38 vCPU-minutes.", "A calculation may also rest on runs that weren't added for it."]}}